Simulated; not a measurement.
{"formula": "C14H9Cl2NO", "space_group": "P2_1", "property": "Bader charges", "method": {"name": "r²SCAN+rVV10, with Bader's analysis of the density", "program": "our DFT code", "known_error": "In our tests on over 100 crystals, our DFT code's and VASP's mean charges of an element differed by 0.01 e in the median, and by about 0.3 e at most, in perchlorates, where our DFT code's match a calculation with all the electrons."}, "notes": ["Sites are numbered by element in the order of the structure's list, and are given only where an element's atoms differ by 0.05 e or more.", "A Bader charge is not an oxidation state: in a salt it's usually smaller, and in an alloy it also counts how the atoms share the space.", "Our own script averages the atoms' charges, and gives any maximum of the density on a bond between two like atoms of a non-metal or metalloid to those atoms.", "The remaining notes are on the crystal's structure and ground state.", "In a crystal of molecules, the gap in r²SCAN+rVV10 was typically 35 to 45% narrower than by G₀W₀ in our tests."], "values": {"mean_charges_e": {"C": 0.17, "H": 0.08, "O": -1.23, "N": -1.33, "Cl": -0.22}, "charges_of_unlike_sites_e": {"C1": 0.03, "C2": -0.01, "C3": 0.06, "C4": -0.02, "C5": -0.04, "C6": 0.03, "C7": 0.48, "C8": -0.01, "C9": -0.04, "C10": 0.08, "C11": -0.03, "C12": 0.32, "C13": -0.01, "C14": 1.49, "H1": 0.09, "H2": 0.05, "H3": 0.05, "H4": 0.11, "H5": 0.06, "H6": 0.09, "H7": 0.05, "H8": 0.09, "H9": 0.1}, "mean_basin_volumes_Å3": {"C": 10.1, "H": 6.4, "O": 18.2, "N": 10.8, "Cl": 29.9}}, "structure": {"cell": {"a": 7.018, "b": 7.932, "c": 10.768, "beta": 104.8}, "sites": [["C", "2a", 0.0119, 0, 0.4929], ["C", "2a", 0.0388, 0.4625, 0.3938], ["C", "2a", 0.1184, 0.4603, 0.6237], ["C", "2a", 0.1845, 0.9533, 0.9745], ["C", "2a", 0.1863, 0.1295, 0.9764], ["C", "2a", 0.2196, 0.3903, 0.3956], ["C", "2a", 0.301, 0.3858, 0.6292], ["C", "2a", 0.3154, 0.8673, 0.0712], ["C", "2a", 0.3166, 0.216, 0.0749], ["C", "2a", 0.35, 0.3547, 0.5131], ["C", "2a", 0.3464, 0.6833, 0.0972], ["C", "2a", 0.4475, 0.9568, 0.1682], ["C", "2a", 0.4507, 0.1311, 0.1731], ["C", "2a", 0.4861, 0.1762, 0.7818], ["H", "2a", 0.0672, 0.9909, 0.6961], ["H", "2a", 0.0829, 0.884, 0.8987], ["H", "2a", 0.0887, 0.2005, 0.9002], ["H", "2a", 0.1533, 0.0559, 0.4957], ["H", "2a", 0.2175, 0.6209, 0.116], ["H", "2a", 0.2629, 0.3635, 0.3082], ["H", "2a", 0.3179, 0.3524, 0.0747], ["H", "2a", 0.3864, 0.6138, 0.0199], ["H", "2a", 0.4472, 0.7003, 0.7516], ["O", "2a", 0.4102, 0.0524, 0.7235], ["N", "2a", 0.4338, 0.3422, 0.7464], ["Cl", "2a", 0.0512, 0.5024, 0.7647], ["Cl", "2a", 0.42, 0.7752, 0.4826]], "relaxed_in": "r²SCAN+rVV10", "starting_structure": "a measured one from the Crystallography Open Database"}, "ground_state": {"method": "r²SCAN+rVV10", "program": "our DFT code", "energy_above_hull_meV_per_atom": 269, "magnetic_order": "none"}, "run_times": {"this_property": ["Our DFT code, r²SCAN+rVV10 single point with Bader charges (54 atoms, 72 k-points): 47 s on 16 vCPUs (Intel Xeon)."]}}